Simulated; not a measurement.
{"formula": "Fe3Ni4Pt4", "space_group": "Immm", "property": "magnetic ground state among collinear orders", "method": {"name": "r²SCAN", "program": "dft", "known_error": "On metals of V to Ni other than oxides and halides in our tests, it told rightly whether a magnet has a net moment or is an antiferromagnet in 82 of 96, made strong magnets' net moments 14% too large on average, and gave moments to 13 of 22 that have no magnetic order. Its competing phases and elements may have used any of our builds. Put on one zero, their energies agreed within 0.13 meV per atom in nine of ten, but about one magnetic run in fifty ended in another state."}, "notes": ["The moments are spins alone, and a site's is that within a sphere whose radius is about 0.4 of its atom's shortest bond.", "A label such as Fe1 counts that element's sites, in the structure's order.", "The values with spin–orbit coupling rest on a further run, with no atom moved and the spins started along c. All the others leave it out.", "Moments that are too large can reverse the polarisation's sign, as they do in iron.", "r²SCAN puts the magnetic metals Cr, Fe and Co too low in energy beside many of their compounds, so one that has been made can seem unstable, most of all where that element is among its competing phases.", "In our tests r²SCAN made most magnetic metals' net moments too large, a few by over half. A weak moment can be several times too large, and even a large one may not be real."], "caution": "Some of these results are doubtful; see the notes after them.", "values": {"magnetic_order": "ferromagnetic", "kind_of_order_is_decided_in_this_method": true, "net_moment_μB_per_formula_unit": 13.97, "magnetisation_T": 1.15, "site_moments_μB": {"Fe1": 3.3, "Fe2": 3.24, "Ni1": 0.82, "Ni2": 0.87, "Pt1": 0.39, "Pt2": 0.35}, "spin_polarisation_at_fermi_level_percent": -61, "with_spin_orbit": {"sizes_of_spin_moments_μB": {"Fe": 3.26, "Ni": 0.85, "Pt": 0.36}, "net_spin_moment_μB_per_formula_unit": 13.97}, "without_it_on_the_same_k_points": {"sizes_of_spin_moments_μB": {"Fe": 3.27, "Ni": 0.86, "Pt": 0.37}, "net_spin_moment_μB_per_formula_unit": 14.1}, "list_of_orders": [{"order": "parallel spins", "energy_meV_per_magnetic_atom": 0}, {"order": "spins opposed in none of the Fe1–Fe1 pairs at 2.70 Å, none at 3.55 Å, none of the Fe1–Fe2 pairs at 4.60 Å and all of the Fe2–Fe2 pairs at 7.13 Å", "energy_meV_per_magnetic_atom": 29}, {"order": "parallel spins on Fe1 and Fe2 with Ni2 opposed", "energy_meV_per_magnetic_atom": 34}, {"order": "spins opposed in all of the Fe1–Fe1 pairs at 2.70 Å, none at 3.55 Å, half of the Fe1–Fe2 pairs at 4.60 Å and half of the Fe2–Fe2 pairs at 7.13 Å", "energy_meV_per_magnetic_atom": 118}]}, "structure": {"cell": {"a": 2.697, "b": 3.549, "c": 29.612}, "sites": [["Fe", "2a", 0, 0, 0], ["Fe", "4i", 0, 0, 0.3643], ["Ni", "4i", 0, 0, 0.0954], ["Ni", "4i", 0, 0, 0.2697], ["Pt", "4i", 0, 0, 0.1834], ["Pt", "4i", 0, 0, 0.4519]], "relaxed_in": "r²SCAN", "starting_structure": "a calculated one from the Alexandria database"}, "ground_state": {"method": "r²SCAN", "program": "dft", "energy_above_hull_meV_per_atom": 55}, "notes_on_the_results": {"notes": ["By their coarse meshes of k-points, the list's energies can be several meV off.", "The polarisation is averaged over about 0.1 eV, and is negative since it favours the minority spin.", "This is the lowest state found from ten collinear starts. The list's distances and energies, per Fe or Ni atom, are from rougher runs with fewer k-points, on the structure relaxed from parallel spins. With the two compared states relaxed and with the full k-points, the best other state lies 29 meV per Fe or Ni atom higher. The list leaves out further states, from +41 up."]}}